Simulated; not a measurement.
{"formula": "Ni8Sb", "space_group": "I4/mmm", "property": "Mössbauer parameters", "of": {"nucleus": "121Sb"}, "method": {"name": "r²SCAN", "program": "dft", "known_error": "In our tests its isomer shifts missed 16 measured ones by 0.5 mm/s on average, and its quadrupole couplings missed 83 measured ones of various elements, three of them Sb's, by 10% in the median."}, "notes": ["The parameters are for atoms at rest. Velocities are for the γ ray of 37.13 keV. The coupling is eQVzz, for the ground level's tabulated quadrupole moment Q of −543 mb (Stone, IAEA, INDC(NDS)-0833, 2021).", "The hyperfine field rests on the calculated magnetic order, leaves out its orbital and dipolar parts, and isn't given as a value. At Sb in Pd₂MnSb it was 15% too large (Phys. Rev. C 13, OSTI 7362589).", "The isomer shift is against InSb, from the density at the nucleus by a straight line that is fitted to the measured shifts of 16 sites. In our tests that line put InSb itself at +0.47 mm/s, and not at zero. How well it ranks similar crystals hasn't been tested.", "Spin–orbit coupling is left out, which can move the gradients at and beside Sb. In our tests it moved some heavy elements' by next to nothing, and Bi's in Bi₂Se₃ by over half.", "The gradients are those of the magnetic state, whose order, uneven filling of the orbitals or slight distortion can give a site a gradient or an asymmetry that the structure's symmetry forbids.", "The remaining notes are on the crystal's structure and ground state.", "r²SCAN can give a metal moments that are too large, or that the real one lacks, and can choose the wrong order."], "structure": {"cell": {"a": 7.548, "c": 3.608}, "sites": [["Ni", "8h", 0.3278, 0.3278, 0], ["Ni", "8i", 0.3406, 0, 0], ["Sb", "2a", 0, 0, 0]], "relaxed_in": "r²SCAN", "starting_structure": "a calculated one from the Alexandria database"}, "values": {"sites": {"Sb": {"isomer_shift_mm_per_s": 3.26, "quadrupole_coupling_mm_per_s": 0.29, "Vzz_1e21_V_per_m2": -0.66, "asymmetry": 0, "Vzz_axis": "along c", "contact_hyperfine_field_T": null}}}, "ground_state": {"method": "r²SCAN", "program": "dft", "energy_above_hull_meV_per_atom": 56, "magnetic_order": "ferromagnetic"}, "notes_on_the_results": {"notes": ["At Sb the calculation gives a contact hyperfine field of +32.1 T, counted as positive along the crystal's net spin moment.", "By Löwdin's projections, Sb's valence shell holds 1.59 s and 3.68 p electrons, of which the p orbital along the axis of Vzz holds 1.22 electrons, and the two across it 1.23 each on average. These counts move charge from anions to cations, so they compare only between sites with like neighbours, and to about 0.03 electron. In our tests an imbalance of under 0.2 electron followed the gradient poorly. In a few test crystals an s electron was worth about −19 mm/s of shift, and a p electron +1."]}, "run_times": {"this_property": ["r²SCAN single point with electric field gradients, 2 runs (9 atoms, spin-polarised): 65 s (2,187 k-points) and 1.9 min (3,993 k-points) on 16 vCPUs (AMD EPYC).", "r²SCAN single point (9 atoms, 1,296 k-points, spin-polarised): 51 s on 16 vCPUs (AMD EPYC).", "Together these used 61 vCPU-minutes."]}}